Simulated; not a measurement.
{"formula": "TeO3", "space_group": "Pnma", "property": "orbital make-up of the electronic states", "method": {"name": "r²SCAN, with Löwdin's projections of the states", "program": "our DFT code", "known_error": "In our tests on 61 crystals, our DFT code and VASP agreed within 0.05 eV on a centre and 1 point on a share nine times in ten, but another choice of orbitals often changes a share by 10 to 60% of itself, and typically moves a centre by 0.1 eV, or by 0.3 for an early metal's d and 0.7 for a metal's p."}, "notes": ["Our DFT code projects the states on free atoms' orbitals, made orthogonal by Löwdin's method, and our own script averages over energy, so counts and shares are approximate.", "A shell's centre is the mean energy of the middle 80% of its filled states, over all its element's atoms, and its marks are the means around their 10% and 90% points. Its count includes its share of the bonds, so a formally empty shell has one too.", "What a shell has below the lowest energy that is counted, as in the 2s bands of N, O and F, is left out, so its count can be short.", "Energies are from the valence-band top, and states are counted down to −12 eV, or −17 for Te 5s. A shell may have gaps between its marks, so its centre is a mean and needn't be a level. Weight in a distant band can pull a mark far out, and the centre too.", "The shares of the highest filled and the lowest empty state are means over any states that are degenerate with them. Those within 0.3 eV can differ, since a flatter band nearby can outweigh that state.", "The rest of the states lies in shells that aren't named, such as most elements' outer s, or in no orbital, as between the atoms.", "These states are calculated without spin–orbit coupling, which would split Te 5p.", "The remaining notes are on the crystal's structure and ground state.", "The gap in r²SCAN is typically 20 to 30% too narrow, by our tests."], "values": {"filled_shells": {"Te 5s": {"electrons_per_atom": 0.7, "centre_eV": -10.12, "lower_mark_eV": -12.4, "upper_mark_eV": -4.8}, "Te 5p": {"electrons_per_atom": 1.2, "centre_eV": -6.08, "lower_mark_eV": -9.2, "upper_mark_eV": -2.7}, "O 2p": {"electrons_per_atom": 5.0, "centre_eV": -2.33, "lower_mark_eV": -7.0, "upper_mark_eV": -0.4}}, "shares_within_0.3_eV_of_the_valence_band_top_percent": {"O 2p": 98, "the rest": 1}, "shares_within_0.3_eV_of_the_conduction_band_bottom_percent": {"O 2p": 58, "Te 5s": 31, "Te 5p": 1, "the rest": 10}, "shares_of_the_highest_filled_state_percent": {"O 2p": 99, "the rest": 1}, "shares_of_the_lowest_empty_state_percent": {"O 2p": 59, "Te 5s": 31, "the rest": 10}}, "structure": {"cell": {"a": 5.201, "b": 7.252, "c": 5.006}, "sites": [["Te", "4a", 0, 0, 0], ["O", "4c", 0.0255, 0.25, 0.1231], ["O", "8d", 0.1907, 0.0608, 0.6848]], "relaxed_in": "r²SCAN", "starting_structure": "a calculated one from the Materials Project"}, "ground_state": {"method": "r²SCAN", "program": "our DFT code", "energy_above_hull_meV_per_atom": 17, "magnetic_order": "none"}, "notes_on_the_results": {"notes": ["The remaining notes are on the crystal's structure and ground state.", "The crystal lies 17 meV per atom above another structure of this formula, a measured one (COD 7035629) in space group R-3c."]}, "run_times": {"this_property": ["Our DFT code, r²SCAN single point with density of states (16 atoms, 100 k-points, 968-point k-mesh for the density of states): 19 s on 16 vCPUs (AMD EPYC)."]}}